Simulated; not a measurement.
{"formula": "LaCuOSe", "space_group": "P4/nmm", "property": "point defect", "of": {"defect": "Mg on La's site"}, "method": {"name": "HSE06 supercell at one k-point, with the atoms held where r²SCAN left them after a search in PBEsol, and corrected for its size", "program": "VASP 6.6.1, with our DFT code for the band gap and the permittivities, and pydefect 0.10.1 for the correction", "known_error": "Only two deep acceptors' levels were checked, which were 0.06 and 0.13 eV deeper than measured."}, "notes": ["Charges from +1 to −1 were calculated, in a supercell of 64 atoms whose images lie 11.5 Å apart. There, at one mean-value k-point, away from Γ, VASP relaxed eight defect structures with PBEsol, and then, with r²SCAN, the best at each charge that the defect held. A relaxation stops, often at its first step in the second functional, once it is predicted to gain under 4 meV more in the first or 8 meV in the second, and that gain is counted. One that runs out of steps may have up to 50 meV left. The size correction (after Kumagai and Oba) uses a static permittivity of 17 to 21 by axis.", "Only the nearest neighbours are listed, so longer bonds may be left out.", "The remaining notes are on the crystal's structure and ground state.", "r²SCAN puts Cu's and Ag's filled d levels too high, so such a compound's gap is typically 0.6 to 1.1 eV too narrow, and can close."], "caution": "Some of these results are doubtful; see the notes after them.", "structure": {"origin_choice": 2, "cell": {"a": 4.057, "c": 8.815}, "sites": [["La", "2c", 0.25, 0.25, 0.3596], ["Cu", "2a", 0.75, 0.25, 0], ["O", "2b", 0.75, 0.25, 0.5], ["Se", "2c", 0.25, 0.25, 0.8331]], "relaxed_in": "r²SCAN", "starting_structure": "a measured one from the Crystallography Open Database"}, "values": {"host_band_gap_eV": 2.71, "stable_charges": [0, -1], "transition_levels": [{"charges": "0/-1", "above_valence_band_eV": 0.04, "below_conduction_band_eV": 2.68, "kind": "shallow acceptor"}]}, "ground_state": {"method": "r²SCAN", "program": "our DFT code", "energy_above_hull_meV_per_atom": 0, "magnetic_order": "none"}, "notes_on_the_results": {"notes": ["VASP then ran HSE06 on two of the defect's structures and on the perfect cell, with the atoms held. Those are the states that were stable in r²SCAN or might become so, and the hybrid hasn't tested any other charge. The valence-band top is the perfect cell's highest level, moved by r²SCAN's step from its k-point to the true top, and the gap of 2.7 eV is HSE06's by our DFT code.", "As the Fermi level rises through the gap, the defect's charge goes from 0 to −1. (0/−1) is shallow: no deeper state of its hole was found, and a hydrogen-like model with a calculated band mass of 1 free-electron masses binds it by roughly 0.036 eV. No positive state was found to be stable in the gap.", "Counting from the valence-band top, the study from r²SCAN's energies, in the same gap, has (0/−1) shallow, about 0.036 eV from the valence-band top by a hydrogen-like model.", "At a charge of −1, it has 4 O at 2.03 Å, where La had 4 O at 2.38 Å and 4 Se at 3.33 Å (of which 4 Se are now 3.84 Å away), and lies 0.9 Å off the site.", "In HSE06 some of the charge is in a band at a charge of 0, so that state is left out.", "Much of the conduction-band bottom lies on La, whose 4f levels r²SCAN misplaces, so the defect's levels are less sure than usual.", "These further numbers aren't settled. A state at a charge of 0 isn't counted, since some of the charge is in a band. If it is counted, then by HSE06's own states, at 0 and −1, (0/−1) lies 0.14 eV above the valence-band top. The energy of so spread a hole depends on the cell. At its one k-point, the perfect crystal's highest filled level lies 0.11 eV below the valence-band top, and the hole gains up to 0.11 eV by exchange with itself.", "A shallow level's depth isn't the hybrid's own, since the model takes its mass and permittivity from the study in r²SCAN. HSE06 often makes so wide a gap too narrow, by a few tenths of an eV or, in the widest, by over 2 eV, so levels may lie further from one edge or both than is given, and one just inside the true gap may be missed."]}, "run_times": {"this_property": ["Our DFT code, r²SCAN single point (8 atoms, 64 k-points): 8 s on 4 vCPUs (AMD EPYC).", "Our DFT code, HSE06 single point with band energies (8 atoms, 64 k-points, bands at 2 k-points): 39 s on 16 vCPUs (AMD EPYC).", "Our DFT code, r²SCAN single point with band energies (8 atoms, 128 k-points, bands at 4 k-points): 8 s on 4 vCPUs (AMD EPYC).", "Our DFT code, r²SCAN DFPT Γ-point phonons, permittivity and Born charges with their ground state (8 atoms, 100 k-points, further k-points of its own for the field's response): 32 s on 16 vCPUs (AMD EPYC).", "pydefect, finite-size charge corrections, 8 runs: 2 to 3 s each on 4 vCPUs, summing to 17 s.", "Its runs, timed or not, include those on the perfect crystal, and the semilocal search for the defect's structures."]}}